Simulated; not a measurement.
{"formula": "AgBiO2", "space_group": "P2_1/m", "property": "Bader charges", "method": {"name": "r²SCAN+rVV10, with Bader's analysis of the density", "program": "our DFT code", "known_error": "In our tests on over 100 crystals, our DFT code's and VASP's mean charges of an element differed by 0.01 e in the median, and by about 0.3 e at most, in perchlorates, where our DFT code's match a calculation with all the electrons."}, "notes": ["A Bader charge is not an oxidation state: in a salt it's usually smaller, and in an alloy it also counts how the atoms share the space.", "Our own script averages the atoms' charges, and gives any maximum of the density on a bond between two like atoms of a non-metal or metalloid to those atoms.", "The values leave out spin–orbit coupling.", "The remaining notes are on the crystal's structure and ground state.", "r²SCAN+rVV10 puts Cu's and Ag's filled d levels too high, so such a compound's gap is typically 0.8 to 1.5 eV too narrow, and can close.", "With spin–orbit coupling a gap in r²SCAN+rVV10 is usually too narrow, so it needn't be nearer the real one than the gap without."], "caution": "The crystal's structure or ground state is in some doubt; see the notes after the results.", "structure": {"cell": {"a": 5.816, "b": 3.49, "c": 6.735, "beta": 101.22}, "sites": [["Ag", "2e", 0.1952, 0.25, 0.092], ["Bi", "2e", 0.7326, 0.25, 0.3838], ["O", "2e", 0.0933, 0.25, 0.3735], ["O", "2e", 0.3113, 0.25, 0.8201]], "relaxed_in": "r²SCAN+rVV10", "starting_structure": "a calculated one from the Alexandria database"}, "values": {"mean_charges_e": {"Ag": 0.53, "Bi": 1.82, "O": -1.18}, "mean_basin_volumes_Å3": {"Ag": 20.6, "Bi": 19.6, "O": 13.4}}, "ground_state": {"method": "r²SCAN+rVV10", "program": "our DFT code", "energy_above_hull_meV_per_atom": 48, "magnetic_order": "none"}, "notes_on_the_results": {"notes": ["The remaining notes are on the crystal's structure and ground state.", "Another structure of this formula, one from the Materials Project in space group P2_1/m too but with its atoms arranged differently, lies 22 meV per atom below the crystal."]}, "run_times": {"this_property": ["Our DFT code, r²SCAN+rVV10 single point with Bader charges (8 atoms, 280 k-points): 23 s on 4 vCPUs (AMD EPYC)."]}}